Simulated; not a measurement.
{"formula": "C20H34N4O8Pd", "space_group": "P-1", "property": "effective masses", "method": {"name": "r²SCAN+rVV10 without spin–orbit coupling or phonons, as the bare bands' conductivity masses, averaged over each edge's carriers at 300 K", "program": "The DFT code and BoltzTraP2 26.3.1"}, "notes": ["A carrier's mass is the harmonic mean over directions.", "The distance to the next band is the least at one k-point, among the states within 0.1 eV of the edge.", "A density-of-states mass gives the effective density of states at 300 K, and can lie under the conductivity mass where a band isn't parabolic.", "Values are capped at 50 mₑ. A heavier mass is only rough, and the interpolation's noise can make it far too light.", "Coordinates of k are in the reciprocal axes of the conventional cell.", "The remaining notes are on the crystal's structure and ground state.", "In a crystal of molecules, the gap in r²SCAN+rVV10 was typically 35 to 45% narrower than by G₀W₀ in our tests."], "structure": {"cell": {"a": 7.571, "b": 9.322, "c": 9.696, "alpha": 98.15, "beta": 111.08, "gamma": 113.97}, "sites": [["N", "2i", 0.0236, 0.7038, 0.9028], ["N", "2i", 0.4684, 0.2123, 0.4655], ["H", "2i", 0.0405, 0.1931, 0.6468], ["H", "2i", 0.1403, 0.5895, 0.6173], ["H", "2i", 0.1827, 0.4101, 0.7426], ["H", "2i", 0.1962, 0.7916, 0.616], ["H", "2i", 0.205, 0.0685, 0.4953], ["H", "2i", 0.2067, 0.7109, 0.379], ["H", "2i", 0.2152, 0.0182, 0.7476], ["H", "2i", 0.2034, 0.328, 0.4898], ["H", "2i", 0.2512, 0.2584, 0.9287], ["H", "2i", 0.2553, 0.5488, 0.4191], ["H", "2i", 0.35, 0.7175, 0.216], ["H", "2i", 0.4687, 0.1174, 0.9179], ["H", "2i", 0.4631, 0.4447, 0.6563], ["H", "2i", 0.4948, 0.392, 0.9271], ["H", "2i", 0.4907, 0.31, 0.1905], ["H", "2i", 0.4837, 0.1177, 0.1483], ["H", "2i", 0.4717, 0.9325, 0.3161], ["Pd", "1a", 0, 0, 0], ["C", "2i", 0.2041, 0.3033, 0.7097], ["C", "2i", 0.2583, 0.7044, 0.6157], ["C", "2i", 0.2969, 0.6771, 0.4716], ["C", "2i", 0.3098, 0.3261, 0.6007], ["C", "2i", 0.3357, 0.2788, 0.8565], ["C", "2i", 0.3594, 0.1856, 0.5648], ["C", "2i", 0.373, 0.1338, 0.8128], ["C", "2i", 0.3621, 0.1577, 0.3098], ["C", "2i", 0.4935, 0.1671, 0.7144], ["C", "2i", 0.4829, 0.7808, 0.7576], ["O", "2i", 0.1199, 0.6293, 0.8867], ["O", "2i", 0.1462, 0.8654, 0.9809], ["O", "2i", 0.1751, 0.3617, 0.1481], ["O", "2i", 0.1574, 0.0674, 0.236]], "relaxed_in": "r²SCAN+rVV10", "starting_structure": "a measured one from the Crystallography Open Database"}, "values": {"electron_mass_mₑ": "over 50", "electron_masses_by_direction_mₑ": {"along [111]": 35, "at 17° from [1−10]": "over 50", "at 3° from [11−1]": "over 50"}, "electron_density_of_states_mass_mₑ": 19, "effective_density_of_conduction_states_at_300_K_per_cm3": 2e+21, "conduction_bottom_at": "Γ", "distance_to_the_next_conduction_band_eV": 1.01, "hole_mass_mₑ": "over 50", "hole_masses_by_direction_mₑ": {"at 11° from [10−1]": "over 50", "at 5° from [101]": "over 50", "at 4° from the normal to the ac plane": "over 50"}, "hole_density_of_states_mass_mₑ": 18, "effective_density_of_valence_states_at_300_K_per_cm3": 1.9e+21, "valence_top_at": "zone-boundary point k = (0.5, 0, 0)", "distance_to_the_next_valence_band_eV": 0.24}, "ground_state": {"method": "r²SCAN+rVV10", "program": "dft", "energy_above_hull_meV_per_atom": 258, "magnetic_order": "none"}, "notes_on_the_results": {"notes": ["Electrons, whose edge lies at Γ: 35.2 mₑ along [111], 390 at 17° from [1−10] and 1400 at 3° from [11−1], with a harmonic mean of 95. Their density-of-states mass, with all bands and valleys, is 18.7 mₑ. At the edge's own wavevector, the next band lies 1.16 eV higher. Among the states within 0.1 eV of the edge, that vertical distance falls to about 1.01 eV.", "Holes, whose edge lies at the zone-boundary point k = (0.5, 0, 0): 95 mₑ at 11° from [10−1], 210 at 5° from [101] and 700 at 4° from the normal to the ac plane, with a harmonic mean of 180. Their density-of-states mass, with all bands and valleys, is 17.9 mₑ. At the edge's own wavevector, the next band lies 0.36 eV lower. Among the states within 0.1 eV of the edge, that vertical distance falls to about 0.24 eV.", "The remaining notes are on the crystal's structure and ground state.", "Its volume ends 8% smaller than in the measured structure from which it began. The calculation leaves out thermal and zero-point expansion."], "on_the_method": {"known_error": "We have no test on crystals of molecules or on bands as narrow as its electrons' and holes', whose masses depend strongly on the functional, and whose real carriers often hop as small polarons."}}, "run_times": {"this_property": ["r²SCAN+rVV10 single point with band energies, 4 runs (67 atoms, 3×3×3 k-mesh): from 21 s (bands at 40 k-points) to 49 s (bands at 320 k-points) on 16 vCPUs (Intel Xeon), summing to 2.6 min.", "BoltzTraP2, band interpolation and Boltzmann transport (67 atoms, 3 bands, 51 irreducible k-points): 2 s on 4 vCPUs (AMD EPYC).", "Together these used 42 vCPU-minutes."]}}